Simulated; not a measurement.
{"material": "amorphous SiO₂/largely crystalline HfO₂ with an oxide layer of 75% Al and 25% Sc", "family": "dipole layers between amorphous silica and largely crystalline hafnia", "design": {"dopant": "Sc", "codopant": "Al", "share": 75}, "added_cations_1e14_per_cm2": {"Al": 5.44, "Sc": 1.81}, "method": "Learned potentials made this structure. NEP89 quenched the two films, and PET-MAD relaxed them, and then, with every mass set to 25 u, melted the middle of the stack at 5000 K, held it at 3200 K for 4.5 ps, cooled it to 1400 K in 9 ps and then to 100 K, and relaxed it. r²SCAN at 500 eV (PAW, Γ point, dipole correction) then relaxed it for up to 12 steps, towards 0.12 eV/Å. Atoms tagged 0 stayed where the potentials put them, and those tagged 2 moved as one body. The undoped stacks' and crystalline oxides' values were calculated beforehand in the DFT code, with the same PAW files. A threshold shift is the vacuum step of a blank, which is the same stack with a layer of HfO₂, less this stack's.", "check_against_measurements": "This method missed its check: for six elements, differences between mean shifts were 0.32 V off, where 0.25 was allowed and predicting no change gives 0.44. That supports a large change's direction, and not its size. The other quantities are unchecked. Measured with Al alone, in other stacks: +40 mV for each 10¹⁴/cm² (Suarez-Segovia et al., IEEE Electron Device Letters), and +0.12 V for 0.56 nm of its oxide (Zheng et al., IEEE Transactions on Electron Devices, 2022). Measured with Sc alone, in other stacks: −0.05 V for a whole film of its oxide, with fixed charge taken out (Adachi et al., ECS Transactions 11(4), 157, 2007).", "limits": "There is no silicon channel, gate metal or fixed charge, and the layer was put at the interface by hand. The potentials have no explicit long-range electrostatics. PET-MAD's energies favour large dipoles more than r²SCAN's do, so it probably exaggerates differences between layers. The slab's free faces can set its gap. The melt's height is fixed by an assumed volume for each oxide, which the added thickness mostly repeats.", "note": "This is one small glass. Its step scatters from glass to glass by 0.6 to 1.2 V, depending on the layer, so only the mean of many is a prediction. A state's shares are as the DFT code divides it among the atoms, and another division would give other shares.", "zero_of_the_shifts": "The blank only adds HfO₂ to HfO₂, which should shift nothing, yet its vacuum step lies 0.26 ± 0.05 V from that of the stack with no layer, for an unknown cause. So the zero of these shifts is unsure by about that much, and those from the blank were mostly more negative than the measured ones.", "threshold_shift_of_all_cells_V": {"mean": 0.098, "standard_error": 0.076, "cells": 128, "mean_from_the_stack_with_no_layer": 0.363}, "r2SCAN": {"vacuum_step_hafnia_less_silica_eV": -1.514, "slab_gap_eV": 4.155, "highest_filled_state_shares": {"Si": 0.03, "O": 0.94, "Hf": 0.01, "Al": 0.0, "Sc": 0.01}, "lowest_empty_state_shares": {"Si": 0.0, "O": 0.4, "Hf": 0.59, "Al": 0.0, "Sc": 0.01}, "threshold_shift_V": -0.508, "largest_force_left_eV_per_angstrom": 0.118, "dopants": {"Al": {"effective_coordination_number": 3.75, "oxygen_bond_angstrom": 1.768, "share_of_its_oxygens_on_Si": 0.4, "share_of_its_oxygens_on_Hf": 0.5}, "Sc": {"effective_coordination_number": 5.25, "oxygen_bond_angstrom": 2.135, "share_of_its_oxygens_on_Si": 0.27, "share_of_its_oxygens_on_Hf": 0.73}}, "Si_O_Si_bridges": 41, "oxygens_on_one_Si": 14, "O_O_bonds": 0}, "structure_from_the_learned_potentials": {"cell_angstrom": [10.5, 10.5, 29.0], "elements": "Si O Si O Si O Si Si O O O Si O Si O O O Si O O O O Si O Si O O O O Si O O O O O O Si Si Si Si Si O O O O O Si O O O O O O O O O Si O O O Si Si O O O Si O Si O O Si Si O O Hf Hf O O Hf O Hf O O O O Hf Hf O Hf O Hf O O Hf O O O O O Hf O Hf O O O O Hf O O O O Hf O O Hf O O Hf Hf O O Hf O Hf Hf O Hf O O O Hf O O O Hf O O O O O O Hf Hf O Al Al O O O O O Sc O O O Al O O Al O O Al Sc Al", "tags": "01010000111111011111110110011001001011101000011110000010000101001101001012122112212112211222111221112121111122121111221112221212122122122212122211111111111111111111", "positions_angstrom": [[3.743, 9.258, 7.473], [3.934, 5.61, 13.774], [0.996, 9.025, 6.632], [1.87, 3.892, 13.896], [5.669, 6.847, 7.639], [3.729, 0.395, 7.687], [1.188, 6.043, 6.312], [9.689, 3.949, 6.081], [8.056, 7.68, 11.095], [10.345, 8.799, 11.887], [7.307, 8.676, 15.706], [8.652, 0.307, 9.126], [10.479, 6.007, 12.324], [1.045, 5.839, 11.119], [6.398, 7.084, 9.064], [8.99, 7.624, 13.661], [10.118, 10.477, 14.952], [5.858, 8.277, 14.906], [0.329, 4.74, 10.138], [8.755, 0.896, 10.584], [4.858, 4.767, 16.024], [8.636, 1.932, 13.154], [3.985, 4.706, 6.434], [7.83, 1.319, 15.807], [1.268, 10.255, 15.066], [5.349, 4.508, 5.508], [6.988, 3.467, 7.342], [6.211, 2.983, 11.2], [5.664, 0.271, 10.852], [10.188, 5.199, 8.747], [9.614, 4.097, 7.708], [8.129, 9.962, 12.542], [8.946, 6.193, 9.031], [3.477, 3.138, 6.672], [9.613, 5.691, 14.985], [4.702, 2.614, 8.754], [5.314, 5.215, 14.558], [8.824, 8.461, 12.291], [3.032, 4.493, 12.955], [4.295, 1.884, 7.369], [5.594, 2.93, 12.685], [2.595, 9.152, 6.324], [4.532, 5.652, 7.684], [8.241, 4.316, 5.376], [0.747, 9.041, 8.242], [2.431, 5.247, 11.658], [10.325, 6.572, 13.844], [8.396, 9.155, 8.981], [1.327, 7.206, 10.254], [8.18, 1.117, 6.337], [0.695, 7.567, 5.965], [9.844, 1.242, 8.347], [0.072, 10.287, 6.144], [0.232, 5.026, 5.495], [1.852, 9.727, 10.732], [2.716, 5.594, 5.909], [6.854, 4.629, 6.19], [5.634, 1.477, 6.557], [7.288, 1.22, 8.748], [3.988, 3.27, 12.535], [9.772, 1.103, 6.695], [9.08, 0.835, 12.12], [5.046, 8.304, 7.137], [3.22, 8.6, 8.866], [6.256, 6.624, 14.647], [7.969, 7.509, 9.472], [6.85, 6.189, 6.7], [1.743, 8.609, 9.533], [0.929, 5.877, 7.923], [10.278, 2.436, 5.897], [1.028, 9.907, 12.116], [7.044, 1.832, 7.252], [4.155, 8.325, 19.882], [3.037, 3.105, 21.612], [5.26, 1.336, 18.37], [1.788, 6.596, 23.198], [5.891, 4.851, 23.622], [9.403, 8.342, 19.826], [2.712, 10.101, 19.564], [0.641, 4.847, 23.624], [1.788, 3.099, 23.198], [4.12, 1.384, 20.022], [8.286, 3.098, 21.612], [6.807, 1.319, 19.779], [9.358, 4.872, 19.907], [9.7, 8.347, 22.094], [7.038, 3.099, 23.199], [1.597, 4.898, 19.584], [2.715, 3.144, 19.49], [0.644, 8.347, 23.618], [4.45, 8.351, 22.094], [5.565, 10.1, 21.808], [6.523, 6.599, 17.684], [5.244, 4.895, 17.981], [1.62, 1.411, 19.759], [0.643, 1.349, 23.621], [8.285, 6.602, 21.612], [9.162, 3.055, 17.972], [1.42, 5.076, 16.476], [1.313, 3.216, 15.634], [3.084, 4.852, 23.57], [7.902, 6.57, 19.392], [0.314, 6.595, 21.808], [4.049, 3.02, 18.004], [1.116, 6.991, 18.085], [9.388, 1.332, 19.969], [7.886, 10.069, 19.512], [0.982, 9.98, 18.359], [0.316, 3.099, 21.808], [3.034, 10.098, 21.61], [6.481, 10.222, 17.759], [9.701, 4.847, 22.095], [3.854, 6.568, 17.86], [6.787, 4.837, 19.51], [0.098, 1.295, 18.388], [9.015, 10.338, 17.804], [8.335, 1.352, 23.57], [1.787, 10.097, 23.195], [8.026, 6.362, 15.96], [1.677, 8.351, 20.097], [4.648, 8.267, 15.953], [9.701, 1.35, 22.094], [5.892, 1.349, 23.624], [7.036, 6.6, 23.197], [7.895, 3.137, 19.557], [3.085, 8.349, 23.569], [2.768, 6.66, 19.546], [3.085, 1.351, 23.563], [6.865, 8.346, 19.53], [8.332, 4.85, 23.567], [4.45, 4.85, 22.095], [4.126, 4.874, 19.876], [8.336, 8.35, 23.57], [8.285, 10.101, 21.613], [0.226, 5.003, 18.119], [5.564, 3.1, 21.81], [3.035, 6.6, 21.612], [5.893, 8.352, 23.621], [7.529, 4.546, 16.067], [0.312, 10.098, 21.808], [5.722, 9.08, 13.536], [4.453, 1.349, 22.092], [7.039, 10.1, 23.199], [5.564, 6.601, 21.807], [0.398, 8.408, 18.89], [7.772, 10.203, 16.532], [1.816, 9.889, 13.521], [0.194, 0.791, 12.182], [5.786, 1.474, 13.363], [6.132, 4.129, 13.681], [9.873, 2.856, 15.543], [5.199, 8.368, 18.032], [1.767, 1.225, 15.625], [9.108, 6.362, 17.725], [6.597, 2.881, 17.787], [5.996, 10.478, 12.519], [3.983, 10.235, 18.039], [1.185, 2.99, 17.866], [8.005, 2.971, 16.573], [1.244, 7.056, 14.362], [1.717, 9.034, 16.01], [5.707, 1.814, 10.029], [2.27, 7.167, 16.04], [9.231, 1.467, 14.709]]}, "structure_after_r2SCAN": {"cell_angstrom": [10.5, 10.5, 29.0], "elements": "Si O Si O Si O Si Si O O O Si O Si O O O Si O O O O Si O Si O O O O Si O O O O O O Si Si Si Si Si O O O O O Si O O O O O O O O O Si O O O Si Si O O O Si O Si O O Si Si O O Hf Hf O O Hf O Hf O O O O Hf Hf O Hf O Hf O O Hf O O O O O Hf O Hf O O O O Hf O O O O Hf O O Hf O O Hf Hf O O Hf O Hf Hf O Hf O O O Hf O O O Hf O O O O O O Hf Hf O Al Al O O O O O Sc O O O Al O O Al O O Al Sc Al", "tags": "01010000111111011111110110011001001011101000011110000010000101001101001012122112212112211222111221112121111122121111221112221212122122122212122211111111111111111111", "positions_angstrom": [[3.743, 9.258, 7.473], [3.954, 5.636, 13.666], [0.996, 9.025, 6.632], [1.896, 3.94, 13.9], [5.669, 6.847, 7.639], [3.729, 0.395, 7.687], [1.188, 6.043, 6.312], [9.689, 3.949, 6.081], [8.053, 7.7, 11.09], [10.324, 8.843, 11.887], [7.224, 8.745, 15.666], [8.651, 0.301, 9.12], [10.466, 6.021, 12.325], [1.024, 5.845, 11.112], [6.398, 7.084, 9.064], [8.972, 7.652, 13.659], [10.13, 10.545, 14.924], [5.793, 8.312, 14.857], [0.313, 4.737, 10.14], [8.747, 0.876, 10.581], [4.765, 4.846, 15.975], [8.633, 1.963, 13.139], [3.985, 4.706, 6.434], [7.796, 1.392, 15.756], [1.274, 10.31, 15.036], [5.349, 4.508, 5.508], [6.988, 3.467, 7.342], [6.23, 2.978, 11.196], [5.672, 0.278, 10.824], [10.188, 5.199, 8.747], [9.614, 4.097, 7.708], [8.107, 9.988, 12.547], [8.946, 6.193, 9.031], [3.477, 3.138, 6.672], [9.596, 5.739, 15.006], [4.702, 2.614, 8.754], [5.287, 5.243, 14.513], [8.808, 8.49, 12.287], [3.035, 4.501, 12.909], [4.295, 1.884, 7.369], [5.58, 2.924, 12.669], [2.595, 9.152, 6.324], [4.532, 5.652, 7.684], [8.241, 4.316, 5.376], [0.747, 9.041, 8.242], [2.413, 5.241, 11.619], [10.305, 6.595, 13.84], [8.396, 9.152, 8.964], [1.307, 7.218, 10.256], [8.18, 1.117, 6.337], [0.695, 7.567, 5.965], [9.844, 1.242, 8.347], [0.072, 10.287, 6.144], [0.232, 5.026, 5.495], [1.827, 9.746, 10.709], [2.716, 5.594, 5.909], [6.854, 4.629, 6.19], [5.634, 1.477, 6.557], [7.288, 1.22, 8.748], [3.975, 3.263, 12.486], [9.772, 1.103, 6.695], [9.08, 0.86, 12.116], [5.046, 8.304, 7.137], [3.22, 8.6, 8.866], [6.208, 6.666, 14.606], [7.971, 7.507, 9.47], [6.85, 6.189, 6.7], [1.74, 8.612, 9.532], [0.929, 5.877, 7.923], [10.278, 2.436, 5.897], [1.021, 9.942, 12.101], [7.044, 1.832, 7.252], [3.965, 8.411, 19.831], [2.818, 3.205, 21.564], [5.095, 1.434, 18.322], [1.569, 6.697, 23.151], [5.672, 4.952, 23.575], [9.223, 8.438, 19.777], [2.535, 10.191, 19.514], [0.422, 4.948, 23.577], [1.57, 3.199, 23.151], [3.926, 1.491, 19.964], [8.067, 3.199, 21.565], [6.61, 1.408, 19.742], [9.162, 4.96, 19.858], [9.481, 8.447, 22.047], [6.819, 3.2, 23.151], [1.408, 4.987, 19.535], [2.545, 3.232, 19.442], [0.425, 8.448, 23.571], [4.232, 8.451, 22.046], [5.346, 10.201, 21.761], [6.386, 6.679, 17.637], [5.07, 5.012, 17.944], [1.427, 1.499, 19.739], [0.424, 1.45, 23.574], [8.066, 6.702, 21.564], [9.03, 3.159, 17.921], [1.387, 5.138, 16.484], [1.336, 3.257, 15.637], [2.865, 4.953, 23.523], [7.731, 6.652, 19.338], [0.095, 6.696, 21.761], [3.902, 3.131, 17.956], [0.955, 7.087, 18.041], [9.187, 1.438, 19.92], [7.702, 10.161, 19.467], [0.818, 10.074, 18.305], [0.097, 3.2, 21.76], [2.816, 10.199, 21.563], [6.33, 10.32, 17.688], [9.482, 4.948, 22.048], [3.7, 6.666, 17.813], [6.598, 4.915, 19.454], [-0.065, 1.386, 18.366], [8.858, 10.417, 17.776], [8.116, 1.453, 23.522], [1.568, 10.198, 23.148], [7.967, 6.425, 15.901], [1.487, 8.446, 20.057], [4.579, 8.314, 15.896], [9.482, 1.45, 22.047], [5.674, 1.45, 23.576], [6.818, 6.7, 23.15], [7.731, 3.226, 19.5], [2.866, 8.45, 23.521], [2.578, 6.759, 19.501], [2.866, 1.451, 23.516], [6.681, 8.44, 19.472], [8.113, 4.951, 23.519], [4.232, 4.951, 22.048], [3.929, 4.978, 19.836], [8.117, 8.45, 23.523], [8.066, 10.201, 21.565], [0.087, 5.088, 18.042], [5.345, 3.2, 21.762], [2.816, 6.7, 21.564], [5.674, 8.452, 23.574], [7.458, 4.616, 15.997], [0.093, 10.199, 21.761], [5.682, 9.082, 13.471], [4.234, 1.45, 22.045], [6.82, 10.2, 23.152], [5.345, 6.702, 21.76], [0.222, 8.503, 18.84], [7.635, 10.288, 16.492], [1.817, 9.913, 13.497], [0.195, 0.831, 12.16], [5.763, 1.466, 13.345], [6.101, 4.118, 13.683], [9.902, 2.901, 15.53], [5.055, 8.464, 17.985], [1.809, 1.281, 15.549], [8.969, 6.454, 17.692], [6.478, 2.941, 17.721], [6.015, 10.482, 12.484], [3.838, 10.32, 18.009], [1.067, 3.048, 17.831], [7.875, 3.036, 16.526], [1.225, 7.094, 14.337], [1.69, 9.096, 16.001], [5.72, 1.818, 10.016], [2.212, 7.221, 16.031], [9.237, 1.528, 14.701]]}, "run_times": ["melt and quench of 2 cells with the learned potential PET-MAD, 64 runs (164 atoms): 2,439 to 7,395 s each on 4 vCPUs (AMD EPYC, Intel Xeon).", "r²SCAN relaxation, 128 runs (164 atoms): 96 to 941 s each on 16 vCPUs (AMD EPYC, Intel Xeon).", "HSE06 single point, 4 runs (164 atoms): 360 to 808 s each on 16 vCPUs (AMD EPYC, Intel Xeon)."]}